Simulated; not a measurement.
{"formula": "Nb5Au2", "space_group": "I4/mmm", "property": "optical response and colour of a metal", "method": {"name": "r²SCAN", "program": "dft", "known_error": "In our tests on 21 metals, its reflectance near 633 nm missed the measured one by 4 percentage points in the median, but by 19 to 28 in copper, TiN and AuAl₂, and in an earlier test by 38 in VN."}, "notes": ["The spectrum is that of independent particles, without local fields or spin–orbit coupling. The free electrons' damping isn't calculated, but taken as 0.1 eV. The transitions between bands are smeared by 0.1 eV, and their lifetimes, which would smooth peaks and dips, are left out.", "A reflectance is a flat surface's at normal incidence, and the colour is that of its mirror reflection in daylight. They and ε are means over polarisations. The film is free-standing and has that mean ε, and the sunlight is AM1.5G. The sphere is far smaller than the wavelength, and a value for a range is a mean over photon energy.", "r²SCAN puts the filled d bands of Au too high, so any transitions from them begin too low, in a true metal by some tenths of an eV.", "The lowest plasmon is taken as the first energy at which ε₁ rises through zero with an ε₂ under 2, or under 5 if that zero is sharp. The strongest peak of energy loss can lie far higher. Over 8 eV ε₁ often grazes zero, so the plasmon can be many eV wide, and another zero could have counted. Its energy hasn't been tested against measurement."], "values": {"unscreened_plasma_energy_of_free_electrons_eV": 4.97, "least_unscreened_plasma_energy_over_polarisations_eV": 3.34, "polarisation_of_plasmon_and_onset": "across c", "lowest_plasmon_eV": 11.64, "interband_onset_eV": null, "reflectance_percent": {"450 nm": 54, "550 nm": 56, "633 nm": 58, "650 nm": 58}, "permittivity_at_633_nm": {"ε1": 0.06, "ε2": 26}, "interband_ε2": {"0.5 eV": 87, "0.75 eV": 37, "1 eV": 32, "1.25 eV": 34, "1.5 eV": 29, "2 eV": 25, "3 eV": 20, "5 eV": 13}, "colour_CIELAB": {"L*": 80, "a*": -1, "b*": 2, "C*": 2}, "sunlight_absorbed_by_an_opaque_piece_percent": 38, "daylight_through_a_10_nm_film_percent": 18, "width_of_hyperbolic_range_eV": 0.0, "absorption_of_a_small_sphere_in_water_um2_per_um3": {"400 to 700 nm": 11, "700 to 1350 nm": 4.6}, "mean_interband_ε2_from_800_to_2500_nm": 39}, "structure": {"cell": {"a": 3.375, "c": 21.953}, "sites": [["Nb", "2a", 0, 0, 0], ["Nb", "4e", 0, 0, 0.1443], ["Nb", "4e", 0, 0, 0.4254], ["Au", "4e", 0, 0, 0.2859]], "relaxed_in": "r²SCAN", "starting_structure": "a calculated one from the Alexandria database"}, "ground_state": {"method": "r²SCAN", "program": "dft", "energy_above_hull_meV_per_atom": 32, "magnetic_order": "none"}, "notes_on_the_results": {"notes": ["The free electrons' plasma energy is 4.97 eV (5.6 across c and 3.3 along c). The plasmon is given for light polarised across c, where the crystal conducts best. That polarisation's ε₁ first rises through zero at 1.64 eV, but with an ε₂ of 27 that is too damped to count as a plasmon. The lowest zero that is sharp, or has little loss, is the plasmon at 11.64 eV.", "For light polarised across c, the ε₂ of the transitions between bands is already over 1 at 0.3 eV, the lowest energy that is looked at, so no onset is given. A clear window, in which it stays under 1 just above the plasmon, is looked for only where the plasmon lies under 5 eV.", "At 633 nm, by axis, ε is 0.59 + 26i across c and −1.0 + 25i along c.", "The absorption of a small sphere of it in water has no strong, clear peak between 0.5 and 5 eV, but rises to 39 μm² per μm³ by 5 eV. The sphere's plasmon needs ε₁ near −3.5 and a small ε₂.", "From 3.32 eV to 4.05 eV, ε₁ is negative for one polarisation and positive for another, and that is the widest of several such stretches. But to count as hyperbolic it has to be larger in size than ε₂ in both, and no such range is 0.05 eV wide. Within that stretch it comes nearest at 3.60 eV, where ε is −2.6 + 17i across c and 3.9 + 15i along c."]}, "run_times": {"this_property": ["r²SCAN single point with independent-particle optics (7 atoms, 484 k-points, 63 empty bands): 13 min on 4 vCPUs (AMD EPYC)."]}}